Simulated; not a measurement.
{"series": "Exchange of hydroxide, oxide or water for HF, to give Hf(IV) with n × fluoride, at a net charge of +2", "what_changes": "the number of ligands, n", "about": "These values are gathered from the members' own records, and the series may have further members that aren't given here. A pair of members is compared in the methods that have both. The methods disagree on it if two put it in opposite orders, each by more than any stated margin, and it's otherwise too close to tell if one is within that margin. Signs are counted likewise. A percentage is null where the mean size is within the margin. Agreement between methods doesn't show that they're right.", "quantities": [{"quantity": "log₁₀ K of exchange, with 12 outer waters", "methods_and_checks": ["Single points in def2-TZVPD and SMD water, with any CCSD(T) in a local approximation (DLPNO) and near its basis limit, on B3LYP-D4's structures and vibrations of the lowest forms that a learned potential proposed, at 25 °C. Any CCSD(T) has ωB97M-V's outer waters. All methods share their arrangements, which scatter by about 6 kJ/mol a solute, so small differences between members may be chance. We found too few measured constants of this sort to check it. As a rough guide, this is the check of our binding constants. Against 553 binding constants that were measured, or follow from measured constants, ωB97M-V's values with 12 outer waters were 2.5 powers of ten off on average (50% of their mean size), with a mean error of +1.8."], "members": [{"member": "n = 1", "note": "[Hf(OH)₂(H₂O)₆]²⁺ + HF ⇌ [HfF(OH)(H₂O)₅]²⁺ + 2 H₂O.", "ωB97M-V": 9.6, "PBE0-D3(BJ)": 11.2, "r²SCAN-D4": 8.7, "CCSD(T)": 10.5}, {"member": "n = 2", "note": "[HfF(OH)(H₂O)₅]²⁺ + HF ⇌ [HfF₂(H₂O)₆]²⁺.", "ωB97M-V": 4.8, "PBE0-D3(BJ)": 0.8, "r²SCAN-D4": 2.5, "CCSD(T)": 3.7}], "agreement": {"margin": 0.5, "all methods": {"on_each_member's_sign": {"agree": 2, "disagree": 0}, "on_each_pair's_order": {"agree": 1, "disagree": 0}}, "PBE0-D3(BJ) against ωB97M-V": {"on_each_member's_sign": {"agree": 2, "disagree": 0}, "on_each_pair's_order": {"agree": 1, "disagree": 0}, "mean_difference": -1.2, "mean_absolute_difference_as_percent_of_the_mean_size": 38.9, "mean_absolute_difference_in_changes_between_members_as_percent_of_their_mean_size": 116.7}, "r²SCAN-D4 against ωB97M-V": {"on_each_member's_sign": {"agree": 2, "disagree": 0}, "on_each_pair's_order": {"agree": 1, "disagree": 0}, "mean_difference": -1.6, "mean_absolute_difference_as_percent_of_the_mean_size": 22.2, "mean_absolute_difference_in_changes_between_members_as_percent_of_their_mean_size": 29.2}, "CCSD(T) against ωB97M-V": {"on_each_member's_sign": {"agree": 2, "disagree": 0}, "on_each_pair's_order": {"agree": 1, "disagree": 0}, "mean_difference": -0.1, "mean_absolute_difference_as_percent_of_the_mean_size": 13.9, "mean_absolute_difference_in_changes_between_members_as_percent_of_their_mean_size": 41.7}}}, {"quantity": "log₁₀ K of exchange, with no outer waters", "methods_and_checks": ["Single points in def2-TZVPD and SMD water, with any CCSD(T) in a local approximation (DLPNO) and near its basis limit, on B3LYP-D4's structures and vibrations of the lowest forms that a learned potential proposed, at 25 °C. Each species' form was chosen by ωB97M-V, allowing for outer waters, and so needn't be its lowest without them, or in another method. We found too few measured constants of this sort to check it. As a rough guide, this is the check of our binding constants. Against 553 binding constants that were measured, or follow from measured constants, ωB97M-V's values with no outer waters were 9.3 powers of ten off on average (185% of their mean size), with a mean error of +9.3."], "members": [{"member": "n = 1", "note": "[Hf(OH)₂(H₂O)₆]²⁺ + HF ⇌ [HfF(OH)(H₂O)₅]²⁺ + 2 H₂O.", "ωB97M-V": 12.1, "PBE0-D3(BJ)": 13.1, "r²SCAN-D4": 12.4, "LC-ωPBE-D3(BJ)": 13.7, "CCSD(T)": 13.0}, {"member": "n = 2", "note": "[HfF(OH)(H₂O)₅]²⁺ + HF ⇌ [HfF₂(H₂O)₆]²⁺.", "ωB97M-V": 8.8, "PBE0-D3(BJ)": 7.3, "r²SCAN-D4": 9.2, "LC-ωPBE-D3(BJ)": 8.0, "CCSD(T)": 7.6}], "agreement": {"margin": 0.5, "all methods": {"on_each_member's_sign": {"agree": 2, "disagree": 0}, "on_each_pair's_order": {"agree": 1, "disagree": 0}}, "PBE0-D3(BJ) against ωB97M-V": {"on_each_member's_sign": {"agree": 2, "disagree": 0}, "on_each_pair's_order": {"agree": 1, "disagree": 0}, "mean_difference": -0.25, "mean_absolute_difference_as_percent_of_the_mean_size": 12.0, "mean_absolute_difference_in_changes_between_members_as_percent_of_their_mean_size": 75.8}, "r²SCAN-D4 against ωB97M-V": {"on_each_member's_sign": {"agree": 2, "disagree": 0}, "on_each_pair's_order": {"agree": 1, "disagree": 0}, "mean_difference": 0.35, "mean_absolute_difference_as_percent_of_the_mean_size": 3.3, "mean_absolute_difference_in_changes_between_members_as_percent_of_their_mean_size": 3.0}, "LC-ωPBE-D3(BJ) against ωB97M-V": {"on_each_member's_sign": {"agree": 2, "disagree": 0}, "on_each_pair's_order": {"agree": 1, "disagree": 0}, "mean_difference": 0.4, "mean_absolute_difference_as_percent_of_the_mean_size": 11.5, "mean_absolute_difference_in_changes_between_members_as_percent_of_their_mean_size": 72.7}, "CCSD(T) against ωB97M-V": {"on_each_member's_sign": {"agree": 2, "disagree": 0}, "on_each_pair's_order": {"agree": 1, "disagree": 0}, "mean_difference": -0.15, "mean_absolute_difference_as_percent_of_the_mean_size": 10.0, "mean_absolute_difference_in_changes_between_members_as_percent_of_their_mean_size": 63.6}}}, {"quantity": "the product's shortest bond from the centre to that ligand, in Å", "methods_and_checks": ["B3LYP-D4 in C-PCM water, with no outer waters. Each species' form was chosen by ωB97M-V, allowing for outer waters, and so needn't be its lowest without them, or in another method."], "members": [{"member": "n = 1", "note": "In [HfF(OH)(H₂O)₅]²⁺.", "B3LYP-D4": 1.983}, {"member": "n = 2", "note": "In [HfF₂(H₂O)₆]²⁺.", "B3LYP-D4": 1.975}]}]}